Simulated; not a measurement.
{"formula": "HgCdTe2", "space_group": "P-4m2", "property": "point defect", "of": {"defect": "interstitial Cd"}, "method": {"name": "HSE06 supercell at one k-point, with the atoms held where r²SCAN+rVV10 left them after a search in PBEsol, and corrected for its size", "program": "VASP 6.6.1, with our DFT code for the band gap and the permittivities, and pydefect 0.10.1 for the correction", "known_error": "This sort of defect wasn't checked systematically, but donors' levels deeper than 0.1 eV were 0.3 eV from measured ones on average, and anion vacancies' 0.5 eV."}, "notes": ["A shallow level's depth isn't the hybrid's own, since the model takes its mass and permittivity from the study in r²SCAN.", "The remaining notes are on the crystal's structure and ground state.", "The ground state's two gaps alone don't show whether spin–orbit coupling has inverted the bands.", "With spin–orbit coupling a gap in r²SCAN+rVV10 is usually too narrow, unless the bands are inverted, so it needn't be nearer the real one than the gap without."], "caution": "Some of these results are doubtful; see the notes after them.", "values": {"host_band_gap_eV": 0.72, "stable_charges": [2, 1, 0], "further_charges_may_be_stable": true, "transition_levels": [{"charges": "+2/+1", "above_valence_band_eV": 0.71, "below_conduction_band_eV": 0.01, "kind": "shallow donor"}, {"charges": "+1/0", "above_valence_band_eV": 0.72, "below_conduction_band_eV": 0.0, "kind": "shallow donor"}]}, "structure": {"cell": {"a": 4.615, "c": 6.511}, "sites": [["Hg", "1a", 0, 0, 0], ["Cd", "1c", 0.5, 0.5, 0.5], ["Te", "2g", 0, 0.5, 0.2511]], "relaxed_in": "r²SCAN+rVV10", "starting_structure": "an ordered model of a disordered alloy, made by putting other elements into a structure from the Materials Project or the Crystallography Open Database and relaxing it with the learned potential PET-OMat"}, "ground_state": {"method": "r²SCAN+rVV10", "program": "our DFT code", "energy_above_hull_meV_per_atom": 5, "magnetic_order": "none"}, "notes_on_the_results": {"notes": ["Charges from +2 to 0 were calculated, in a supercell of 48 atoms whose images lie 12.2 Å apart. There, at one mean-value k-point, away from Γ, VASP relaxed six defect structures with PBEsol, and then, with r²SCAN+rVV10, the best at each charge that the defect held. A relaxation stops, often at its first step in the second functional, once it is predicted to gain under 4 meV more in the first or 8 meV in the second, and that gain is counted. One that runs out of steps may have up to 50 meV left. The size correction (after Kumagai and Oba) uses a static permittivity of 15.3 to 17.5 by axis. Across a direct gap of only 0.34 eV that permittivity may be too large, and so the correction too small.", "VASP then ran HSE06 on two of the defect's structures and on the perfect cell, with the atoms held. Those are the states that were stable in r²SCAN or might become so, and the hybrid hasn't tested any other charge. The valence-band top is the perfect cell's highest level, moved by r²SCAN's step from its k-point to the true top, and the gap of 0.7 eV is HSE06's by our DFT code. These values leave out spin–orbit coupling, which narrows the ground state's gap by 0.24 eV.", "As the Fermi level rises through the gap, the defect's charge goes from +2 to +1, then 0. (+2/+1) is shallow: no deeper state of its electron was found, and a hydrogen-like model with a calculated band mass of 0.063 free-electron masses binds it by roughly 0.012 eV. (+1/0) is shallow: no deeper state of its electron was found, and a hydrogen-like model with a calculated band mass of 0.063 free-electron masses binds it by under 0.01 eV. No negative state was found to be stable in the gap.", "Counting from the valence-band top, the study from r²SCAN+rVV10's energies, in the same gap, has (+2/+1) shallow, about 0.012 eV from the conduction-band bottom by a hydrogen-like model; (+1/0) shallow, under 0.01 eV from the conduction-band bottom by a hydrogen-like model.", "At a charge of +2, it has 4 Te at 2.91 Å, 4 Cd at 3.33 Å and 2 Hg at 3.35 to 3.38 Å.", "No run was made at a negative charge, since the search stops where PBEsol shows no level of the defect's own for more electrons, so such a state isn't ruled out.", "Only its likeliest places were calculated, so a lower one may have been missed. With so narrow a gap in r²SCAN the bands are far from parabolic, so the band mass is rough, and so is a shallow level's depth. Only the nearest neighbours are listed, so longer bonds may be left out.", "Another form of this crystal is 1 meV per atom lower, so this one may be unstable to a distortion that this supercell can't hold.", "The remaining notes are on the crystal's structure and ground state.", "In r²SCAN+rVV10, a gap as narrow as this crystal's is often half the real one, or less."]}, "run_times": {"this_property": ["Our DFT code, r²SCAN single point, 2 runs (4 atoms): 6 s (64 k-points) and 9 s (256 k-points) on 4 vCPUs (AMD EPYC).", "Our DFT code, r²SCAN single point with band energies, 4 runs (4 atoms): from 7 s (150 k-points, bands at 3 k-points) to 12 s (150 k-points, bands at 90 k-points) on 4 vCPUs (AMD EPYC), summing to 34 s.", "Our DFT code, HSE06 single point (4 atoms, 108 k-points): 16 s on 16 vCPUs (AMD EPYC).", "Our DFT code, r²SCAN DFPT Γ-point phonons, permittivity and Born charges with their ground state (4 atoms, 256 k-points, 1,372-point k-mesh for the density and further k-points of its own for the field's response): 25 s on 16 vCPUs (AMD EPYC).", "pydefect, finite-size charge corrections, 7 runs: 2 to 3 s each on 4 vCPUs (AMD EPYC), summing to 16 s.", "Its runs, timed or not, include those on the perfect crystal, and the semilocal search for the defect's structures."]}}